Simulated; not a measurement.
{"series": "AlH3F* → AlH2F* + H*, on the clean faces of conductors", "what_changes": "the face", "about": "These values are gathered from the members' own records, and the series may have further members that aren't given here. A pair of members is compared in the methods that have both. The methods disagree on it if two put it in opposite orders, each by more than any stated margin, and it's otherwise too close to tell if one is within that margin. Signs are counted likewise. A percentage is null where the mean size is within the margin. Agreement between methods doesn't show that they're right.", "quantities": [{"quantity": "the reaction's energy, in eV", "methods_and_checks": ["Plane-wave PAW DFT. rev-vdW-DF2 made the structures and vibrations, from starts that learned potentials proposed, and r²SCAN+rVV10, optB88-vdW and RPBE are single points on those structures. optB88-vdW is close kin to rev-vdW-DF2, so their agreement shows little, and RPBE has no dispersion, so it binds large fragments too weakly. A star marks what is adsorbed. Each fragment is alone in its cell on a clean face, where a film that grows is crowded and rough. Energies are electronic, with no zero-point energy unless they say so. Against 9 binding energies of H, O and small molecules on Ru, Rh and Ir, derived from measurements, the mean absolute error was 0.33 eV (29% of the mean size) in rev-vdW-DF2, 0.49 (43%) in r²SCAN+rVV10, 0.33 (29%) in optB88-vdW and 0.29 (25%) in RPBE. In rev-vdW-DF2, all of them were too strong. RPBE's error is mostly that of NH₃ and two alkanes, which it binds too weakly or not at all. In rev-vdW-DF2, 7 differences between them of over 0.2 eV (0.61 on average) were 25% off, and 100% had the right sign. So rev-vdW-DF2 missed our pass mark (0.2 eV and 25%, with differences under 50% off and 85% right in sign). Trends between faces are barely tested. No measured case had a halogen, a precursor or a large ligand, or was on Mo or a compound. In all 26 whole reactions that were checked against tabulated enthalpies (of metal halides, carbonyls and RuO₄), all four methods put the way from the gaseous precursor to the film too far uphill, by a mean 1.6 to 1.9 eV a molecule (47% to 57% of the mean size). Their spread doesn't show this error, and how it's shared among the steps is unknown."], "members": [{"member": "Al₃Ta(110)", "rev-vdW-DF2": 0.07, "r²SCAN+rVV10": 0.1, "optB88-vdW": 0.05, "RPBE": 0.04}, {"member": "Al₃Ti(110)", "rev-vdW-DF2": -0.1, "r²SCAN+rVV10": -0.1, "optB88-vdW": -0.09, "RPBE": -0.13}, {"member": "D0₂₃-ZrAl₃(110)", "rev-vdW-DF2": -0.28, "r²SCAN+rVV10": -0.32, "optB88-vdW": -0.26, "RPBE": -0.35}, {"member": "IrAl(110)", "note": "AlH2F* is 1.47 eV higher in rev-vdW-DF2 in the lowest pose found with no bond past the usual limit.", "rev-vdW-DF2": -0.43, "r²SCAN+rVV10": -0.54, "optB88-vdW": -0.3, "RPBE": -0.55}, {"member": "RhAl(110)", "rev-vdW-DF2": -0.31, "r²SCAN+rVV10": -0.4, "optB88-vdW": -0.17, "RPBE": -0.4}, {"member": "Ru(0001)", "rev-vdW-DF2": 0.0, "r²SCAN+rVV10": 0.04, "optB88-vdW": 0.03, "RPBE": 0.02}, {"member": "RuAl(100)", "rev-vdW-DF2": 0.61, "r²SCAN+rVV10": 0.79, "optB88-vdW": 0.54, "RPBE": 0.53}, {"member": "RuAl(110)", "rev-vdW-DF2": -0.95, "r²SCAN+rVV10": -1.15, "optB88-vdW": -0.83, "RPBE": -1.07}, {"member": "W(110)", "rev-vdW-DF2": -0.21, "r²SCAN+rVV10": -0.28, "optB88-vdW": -0.16, "RPBE": -0.23}, {"member": "γ-TiAl(110)", "note": "AlH3F* is 0.24 eV higher in rev-vdW-DF2 in the lowest pose found with no bond past the usual limit. AlH2F* is 0.12 eV higher in rev-vdW-DF2 in the lowest pose found with no bond past the usual limit.", "rev-vdW-DF2": -0.17, "r²SCAN+rVV10": -0.18, "optB88-vdW": -0.11, "RPBE": -0.17}], "agreement": {"margin": 0.05, "all methods but RPBE": {"on_each_member's_sign": {"agree": 8, "disagree": 0, "too_close_to_tell": 2}, "on_each_pair's_order": {"agree": 38, "disagree": 1, "too_close_to_tell": 6}}, "all methods": {"on_each_member's_sign": {"agree": 8, "disagree": 0, "too_close_to_tell": 2}, "on_each_pair's_order": {"agree": 38, "disagree": 1, "too_close_to_tell": 6}}, "r²SCAN+rVV10 against rev-vdW-DF2": {"on_each_member's_sign": {"agree": 9, "disagree": 0, "too_close_to_tell": 1}, "on_each_pair's_order": {"agree": 42, "disagree": 0, "too_close_to_tell": 3}, "mean_difference": -0.027, "mean_absolute_difference_as_percent_of_the_mean_size": 24.6, "mean_absolute_difference_in_changes_between_members_as_percent_of_their_mean_size": 27.0}, "optB88-vdW against rev-vdW-DF2": {"on_each_member's_sign": {"agree": 8, "disagree": 0, "too_close_to_tell": 2}, "on_each_pair's_order": {"agree": 39, "disagree": 0, "too_close_to_tell": 6}, "mean_difference": 0.047, "mean_absolute_difference_as_percent_of_the_mean_size": 20.8, "mean_absolute_difference_in_changes_between_members_as_percent_of_their_mean_size": 18.5}, "RPBE against rev-vdW-DF2": {"on_each_member's_sign": {"agree": 8, "disagree": 0, "too_close_to_tell": 2}, "on_each_pair's_order": {"agree": 41, "disagree": 0, "too_close_to_tell": 4}, "mean_difference": -0.054, "mean_absolute_difference_as_percent_of_the_mean_size": 18.5, "mean_absolute_difference_in_changes_between_members_as_percent_of_their_mean_size": 13.4}}}, {"quantity": "the barrier, as the rise from the reactants to the highest of them, the top and the products, in eV", "methods_and_checks": ["Plane-wave PAW DFT. rev-vdW-DF2 made the structures and vibrations, from starts that learned potentials proposed, and r²SCAN+rVV10, optB88-vdW and RPBE are single points on those structures. optB88-vdW is close kin to rev-vdW-DF2, so their agreement shows little, and RPBE has no dispersion, so it binds large fragments too weakly. A star marks what is adsorbed. Each fragment is alone in its cell on a clean face, where a film that grows is crowded and rough. Energies are electronic, with no zero-point energy unless they say so. Against 15 barriers of small molecules on Ru, Rh, Ir and NiAl, derived from measurements (three are those of functionals that match molecular beams, one of them RPBE), the mean absolute error was 0.41 eV (46% of the mean size) in rev-vdW-DF2, 0.50 (55%) in r²SCAN+rVV10, 0.35 (39%) in optB88-vdW and 0.16 (18%) in RPBE. On average rev-vdW-DF2 put the 7 from the gas 0.56 eV (77%) too low, the 5 splittings on the surface 0.29 eV (31%) too low and the 3 recombinations 0.28 eV (22%) too high. In rev-vdW-DF2, 29 differences between them of over 0.2 eV (0.87 on average) were 58% off, and 86% had the right sign. So rev-vdW-DF2 missed our pass mark (0.2 eV and 25%, with differences under 50% off and 85% right in sign). RPBE met it. Trends between faces are barely tested. No measured case had a halogen, a precursor or a large ligand, or was on Mo or a silicide. In all 26 whole reactions that were checked against tabulated enthalpies (of metal halides, carbonyls and RuO₄), all four methods put the way from the gaseous precursor to the film too far uphill, by a mean 1.6 to 1.9 eV a molecule (47% to 57% of the mean size). Their spread doesn't show this error, and how it's shared among the steps is unknown."], "members": [{"member": "Al₃Ta(110)", "note": "On the lowest proposed path DFT couldn't converge this step's saddle, so the barrier is only an estimate, which may be too high or too low.", "rev-vdW-DF2": 0.07, "r²SCAN+rVV10": 0.1, "optB88-vdW": 0.05, "RPBE": 0.04}, {"member": "Al₃Ti(110)", "rev-vdW-DF2": 0.02, "r²SCAN+rVV10": 0.02, "optB88-vdW": 0.04, "RPBE": 0.01}, {"member": "D0₂₃-ZrAl₃(110)", "note": "The saddle's mode hardly changes the reacting Al–H distance, so it's mainly another motion, such as a turn, a slide or an approach to the slab.", "rev-vdW-DF2": 0.09, "r²SCAN+rVV10": 0.07, "optB88-vdW": 0.09, "RPBE": 0.03}, {"member": "IrAl(110)", "note": "The Al–H distance is already 2.04 Å in the minimum before this saddle, which is past what counts as a bond. AlH2F* is 1.47 eV higher in rev-vdW-DF2 in the lowest pose found with no bond past the usual limit. ", "rev-vdW-DF2": 0.19, "r²SCAN+rVV10": 0.22, "optB88-vdW": 0.21, "RPBE": 0.19}, {"member": "RhAl(110)", "rev-vdW-DF2": 0.06, "r²SCAN+rVV10": 0.07, "optB88-vdW": 0.07, "RPBE": 0.07}, {"member": "Ru(0001)", "rev-vdW-DF2": 0.09, "r²SCAN+rVV10": 0.1, "optB88-vdW": 0.1, "RPBE": 0.1}, {"member": "RuAl(100)", "rev-vdW-DF2": 0.99, "r²SCAN+rVV10": 1.16, "optB88-vdW": 0.93, "RPBE": 0.93}, {"member": "RuAl(110)", "rev-vdW-DF2": 0.07, "r²SCAN+rVV10": 0.07, "optB88-vdW": 0.08, "RPBE": 0.08}, {"member": "W(110)", "rev-vdW-DF2": 0.05, "r²SCAN+rVV10": 0.04, "optB88-vdW": 0.07, "RPBE": 0.05}, {"member": "γ-TiAl(110)", "note": "AlH3F* is 0.24 eV higher in rev-vdW-DF2 in the lowest pose found with no bond past the usual limit. AlH2F* is 0.12 eV higher in rev-vdW-DF2 in the lowest pose found with no bond past the usual limit.", "rev-vdW-DF2": 0.24, "r²SCAN+rVV10": 0.25, "optB88-vdW": 0.3, "RPBE": 0.3}], "agreement": {"margin": 0.05, "all methods but RPBE": {"on_each_member's_sign": {"agree": 7, "disagree": 0, "too_close_to_tell": 3}, "on_each_pair's_order": {"agree": 24, "disagree": 0, "too_close_to_tell": 21}}, "all methods": {"on_each_member's_sign": {"agree": 6, "disagree": 0, "too_close_to_tell": 4}, "on_each_pair's_order": {"agree": 24, "disagree": 0, "too_close_to_tell": 21}}, "r²SCAN+rVV10 against rev-vdW-DF2": {"on_each_member's_sign": {"agree": 8, "disagree": 0, "too_close_to_tell": 2}, "on_each_pair's_order": {"agree": 24, "disagree": 0, "too_close_to_tell": 21}, "mean_difference": 0.023, "mean_absolute_difference_as_percent_of_the_mean_size": 15.5, "mean_absolute_difference_in_changes_between_members_as_percent_of_their_mean_size": 20.1}, "optB88-vdW against rev-vdW-DF2": {"on_each_member's_sign": {"agree": 7, "disagree": 0, "too_close_to_tell": 3}, "on_each_pair's_order": {"agree": 24, "disagree": 0, "too_close_to_tell": 21}, "mean_difference": 0.007, "mean_absolute_difference_as_percent_of_the_mean_size": 12.3, "mean_absolute_difference_in_changes_between_members_as_percent_of_their_mean_size": 13.8}, "RPBE against rev-vdW-DF2": {"on_each_member's_sign": {"agree": 6, "disagree": 0, "too_close_to_tell": 4}, "on_each_pair's_order": {"agree": 24, "disagree": 0, "too_close_to_tell": 21}, "mean_difference": -0.007, "mean_absolute_difference_as_percent_of_the_mean_size": 13.4, "mean_absolute_difference_in_changes_between_members_as_percent_of_their_mean_size": 17.0}}}]}